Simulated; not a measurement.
{"material": "amorphous H₄₀N₃₀Si₃₀ at 2.188 g/cm³", "nominal_atomic_percent": {"H": 40.0, "N": 30.0, "Si": 30.0}, "how_its_cells_were_made": "Learned potentials (NEPs) cooled 6 melts of about 140 atoms (starting temperature 3500 to 4000 K) at 8 to 31 K/ps, at the stated density. Of several coolings of each, the amorphous one of lowest energy was annealed by the learned potential PET-MAD. The amorphous ones were 6 from the NEP fitted to PBEsol. VASP, in r²SCAN+rVV10 without spin, then relaxed each glass's atoms at 0 K. Springs hindered gas molecules from forming while it was hot. The density is an input. So fast a quench leaves far more dangling bonds than a real film has, and the composition may really crystallise or unmix.", "remarks": ["Some of these results are doubtful; see the notes after them."], "cell": "Number 2 of 6. One cell's values scatter about the glass's.", "atoms_in_the_cell": {"H": 56, "N": 42, "Si": 42}, "structure": {"method": "A learned potential's quench, last relaxed in r²SCAN+rVV10 by our DFT code.", "cubic_cell_side_angstrom": 11.146, "positions_angstrom": {"H": [[5.21, 4.57, 3.19], [1.04, 6.19, 7.55], [8.07, 1.08, 5.39], [1.69, 3.51, 6.47], [4.79, 1.4, 1.63], [5.29, 9.44, 8.51], [3.06, 9.92, 2.57], [4.65, 2.32, 10.28], [5.26, 9.61, 4.37], [6.52, 5.59, 10.51], [2.44, 5.76, 9.21], [4.23, 7.32, 7.35], [4.59, 0.05, 3.67], [5.7, 5.31, 7.48], [2.43, 8.07, 8.15], [0.39, 8.38, 6.86], [6.48, 1.32, 3.87], [3.55, 5.05, 0.07], [5.28, 4.98, 1.28], [3.22, 9.52, 6.75], [6.91, 3.73, 9.15], [5.45, 5.32, 5.46], [8.56, 2.04, 8.94], [4.21, 3.45, 5.35], [3.92, 3.35, 8.12], [0.47, 5.02, 9.94], [5.4, 9.95, 1.51], [0.59, 1.64, 7.05], [5.48, 0.91, 8.5], [8.77, 4.08, 7.76], [1.03, 10.57, 7.93], [6.04, 11.03, 5.4], [6.71, 3.39, 0.26], [9.08, 0.96, 10.83], [9.89, 3.91, 6.46], [9.5, 0.99, 6.82], [1.88, 4.76, 1.67], [3.77, 1.03, 5.76], [7.35, 3.19, 5.29], [7.89, 5.84, 8.27], [3.42, 3.39, 1.28], [5.66, 8.46, 10.67], [8.0, 7.31, 10.74], [6.26, 7.14, 0.89], [6.51, 3.1, 2.39], [6.04, 7.23, 8.91], [10.87, 1.41, 9.59], [0.22, 10.08, 5.97], [3.06, 5.21, 6.84], [6.79, 1.72, 10.53], [2.53, 3.44, 10.09], [9.57, 10.91, 8.81], [1.51, 3.26, 7.97], [4.46, 6.82, 9.89], [9.9, 6.09, 8.52], [8.87, 8.88, 0.85]], "N": [[0.23, 7.91, 9.43], [0.21, 5.71, 4.82], [6.93, 7.42, 6.41], [9.44, 7.94, 5.46], [4.84, 8.8, 4.8], [7.97, 10.07, 6.83], [1.59, 3.28, 5.49], [8.7, 5.25, 4.34], [9.2, 4.22, 10.44], [2.51, 7.44, 5.36], [0.35, 3.05, 0.39], [7.93, 5.37, 1.57], [10.89, 0.68, 1.79], [2.31, 7.35, 0.17], [8.77, 8.38, 8.38], [2.77, 5.06, 3.89], [1.39, 7.26, 2.79], [3.11, 9.45, 1.66], [2.33, 10.38, 4.47], [0.31, 0.74, 10.1], [6.05, 9.4, 2.07], [6.76, 7.14, 3.47], [10.79, 9.66, 3.48], [8.82, 2.37, 3.3], [2.86, 1.1, 8.88], [11.02, 1.0, 4.56], [10.71, 5.67, 1.26], [10.05, 3.29, 5.63], [8.04, 9.95, 3.98], [8.98, 7.07, 10.81], [7.29, 0.62, 1.59], [7.29, 10.43, 9.88], [2.4, 0.95, 0.85], [0.13, 8.74, 0.97], [0.16, 3.35, 3.09], [4.19, 7.04, 2.43], [3.06, 2.07, 3.47], [4.9, 6.12, 5.15], [4.6, 10.84, 10.66], [9.47, 7.45, 2.84], [8.9, 9.76, 1.36], [2.04, 9.89, 10.28]], "Si": [[5.79, 7.72, 2.14], [3.07, 10.55, 0.34], [1.04, 7.62, 7.93], [1.64, 6.41, 4.23], [5.7, 9.72, 9.91], [7.25, 1.87, 2.73], [3.19, 9.06, 5.34], [7.5, 10.88, 5.4], [9.75, 7.32, 9.3], [3.58, 6.48, 6.33], [2.73, 7.77, 1.78], [6.58, 4.81, 0.63], [0.71, 1.39, 0.49], [10.98, 7.26, 1.96], [8.22, 6.24, 3.03], [10.89, 3.7, 9.94], [8.38, 3.51, 9.08], [8.39, 10.08, 8.56], [2.97, 3.45, 4.53], [10.54, 10.09, 1.81], [0.56, 10.55, 4.61], [9.4, 8.77, 3.97], [4.29, 5.68, 3.47], [9.75, 6.15, 5.66], [6.0, 7.52, 4.99], [3.2, 6.22, 10.39], [9.21, 5.52, 0.4], [3.42, 0.62, 4.37], [0.28, 4.01, 4.67], [7.67, 0.63, 11.0], [4.46, 1.03, 9.56], [10.49, 1.79, 3.09], [8.59, 3.57, 4.56], [6.63, 6.43, 7.82], [2.67, 2.83, 8.76], [3.44, 2.0, 1.77], [10.61, 1.63, 6.11], [1.54, 11.13, 9.18], [0.52, 4.25, 1.6], [7.54, 10.21, 2.31], [8.35, 8.38, 6.71], [1.13, 8.5, 10.74]]}}, "density": {"method": "It's an input.", "g_per_cm3": 2.19}, "pressure": {"method": "The static pressure at that density, in r²SCAN+rVV10 by our DFT code.", "known_error": "It was within 1.5 GPa of VASP's in 19 films. It depends on the quench, and isn't a prediction of a deposited film's stress.", "gpa": 1.5}, "thermal_conductivity": {"method": "Calculated by the harmonic theory of Allen and Feldman, in r²SCAN+rVV10 without spin, by our plane-wave PAW DFT code. That relaxed the cell's atoms again at its volume, to 0.003 eV/Å, and found its force constants by perturbation theory, at 500 eV and the k-point (¼, ¼, ¼). They were interpolated to 4×4×4 wavevectors, with the long-ranged forces of the Born charges. A mode's diffusivity sums its couplings to the others by the heat flux, and we gave that sum's delta function a Gaussian's standard deviation of 1.7 meV, which is four spacings of the lower half of the modes. The modes have Bose–Einstein statistics, and the structure is frozen at every temperature. Anharmonicity, the long free paths of sound waves, any electrons' heat and a film's interfaces are left out.", "known_error": "It failed its check, and can read far too low. For 17 films of silicon nitride, silicon and carbon at room temperature, it gave a median 0.7 of the measured value, and 0.4 to 1.0 for eight in ten. It told them apart no better than one constant does. Hydrogenated silicon came out at a third of the measured value, and a bulk diamond-like carbon at under a tenth. Three carbon films read 0.8 to 1.5 at room temperature, and 0.4 to 0.9 at 100 K.", "at_300_k_w_per_m_k": 0.715, "along_x_y_and_z_at_300_k_w_per_m_k": [0.704, 0.84, 0.602], "by_temperature_w_per_m_k": {"100 K": 0.312, "150 K": 0.455, "200 K": 0.563, "250 K": 0.647, "300 K": 0.715, "400 K": 0.814, "500 K": 0.877, "600 K": 0.919}}, "dielectric_response": {"method": "Perturbation theory in r²SCAN+rVV10 by our DFT code, on a shifted 2×2×2 mesh, with the ions' part from the harmonic modes at Γ. One soft mode can dominate that part in a cell.", "known_error": "These weren't checked against measurements, and defect levels in a quenched cell's gap can inflate them. In 16 cells the electronic constant was a median 7% above that of a method in VASP, and the static one 11%.", "electronic_dielectric_constant": 3.73, "static_dielectric_constant": 6.23, "mean_born_charges_e": {"H": -0.3, "N": -2.31, "Si": 2.71}}, "notes_on_the_results": {"remarks": ["The cells together hold free molecules, which a real film might lose: 1 H4Si."]}, "run_times": ["r²SCAN+rVV10 relaxation, perturbation theory with a field and Allen–Feldman sums in our DFT code (140 atoms): 970 s on 16 vCPUs (AMD EPYC)."]}